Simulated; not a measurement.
{"formula": "Zr5Si2Sb", "space_group": "I4/mcm", "property": "electric field gradients and quadrupole couplings", "method": {"name": "r²SCAN", "program": "dft", "known_error": "In our tests on 74 crystals, 83 quadrupole couplings of various elements lay typically 10% from the measured ones, and within 25% four times in five, though small ones can be far off."}, "notes": ["The gradients are for atoms at rest. Vzz is the tensor's principal value of largest size. A coupling is the size of eQVzz/h, for the isotope's tabulated quadrupole moment Q (Stone, IAEA, INDC(NDS)-0833, 2021). A site's number counts its element's sites in the structure's order.", "Spin–orbit coupling is left out, which can move the gradients at and beside Sb. In our tests it moved some heavy elements' by next to nothing, and Bi's in Bi₂Se₃ by over half."], "caution": "Some of these results are doubtful; see the notes after them.", "values": {"sites": {"Zr1": {"Vzz_1e21_V_per_m2": 11.4, "asymmetry": 0.0, "isotope": "91Zr", "quadrupole_coupling_size_MHz": 48.4, "highest_NQR_line_MHz": 14.5}, "Zr2": {"Vzz_1e21_V_per_m2": -2.18, "asymmetry": 0.99, "isotope": "91Zr", "quadrupole_coupling_size_MHz": 9.3, "highest_NQR_line_MHz": 2.46}, "Si": {"Vzz_1e21_V_per_m2": 2.92, "asymmetry": 0.31}, "Sb": {"Vzz_1e21_V_per_m2": 7.0, "asymmetry": 0.0, "Vzz_axis": "along c (towards a neighbouring Zr)", "isotope": "121Sb", "quadrupole_coupling_size_MHz": 91.9, "highest_NQR_line_MHz": 27.6}}}, "structure": {"cell": {"a": 7.069, "c": 12.949}, "sites": [["Zr", "4c", 0, 0, 0], ["Zr", "16l", 0.166, 0.666, 0.1403], ["Si", "8h", 0.3718, 0.8718, 0], ["Sb", "4a", 0, 0, 0.25]], "relaxed_in": "r²SCAN", "starting_structure": "a calculated one from the Alexandria database"}, "ground_state": {"method": "r²SCAN", "program": "dft", "energy_above_hull_meV_per_atom": 0, "magnetic_order": "none"}, "notes_on_the_results": {"notes": ["By Löwdin's projections, Sb's p orbital along the axis of Vzz holds 1.22 electrons, and the two across it 1.26 each on average. These counts move charge from anions to cations, so they compare only between sites with like neighbours, and to about 0.03 electron. In our tests an imbalance of under 0.2 electron followed the gradient poorly.", "At Zr1, Zr2 and Si, a coarser mesh of k-points may change the gradient by up to a quarter, or by 0.04 × 10²¹ V/m² where it is small.", "Where the asymmetry is near 1, Vzz's sign and axis say little."]}, "run_times": {"this_property": ["r²SCAN single point with electric field gradients (16 atoms, 600 k-points): 11 s on 16 vCPUs (AMD EPYC).", "r²SCAN single point with electric field gradients (16 atoms, 288 k-points): 18 s on 4 vCPUs (AMD EPYC).", "r²SCAN single point (16 atoms, 288 k-points): 37 s on 4 vCPUs (AMD EPYC).", "Together these used 6.6 vCPU-minutes."]}}